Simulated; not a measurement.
{"formula": "La2CuAl7", "space_group": "P4mm", "property": "surface energy and work function", "of": {"face": "(1 0 0)", "terminations": ["LaAl4, with LaCuAl3 at 2.15 Å beneath it as cut", "LaCuAl3, with LaAl4 at 2.15 Å beneath it as cut"]}, "method": {"name": "r²SCAN on a slab", "program": "dft", "known_error": "In our r²SCAN tests, work functions were 0.2 eV too low on average and up to 0.7 (37 faces of 16 crystals), and five elements' mean surface energies within 21% of measurement; compounds' are untested."}, "notes": ["The surface stress is rough: in our test on one face of a metal, it went from 0.8 to 1.9 N/m with the mesh and the thickness.", "The cut breaks 21.2 La–Al (3.23 to 3.57 Å), 14.8 Al–Al (2.64 to 3.05 Å), 4.2 La–Cu (3.34 Å) and 2.1 Cu–Al (2.49 Å) bonds per nm², for the two new faces together.", "The slab's two sides differ, so its energy and stress are their means, and any pair of numbers is in the order of the terminations.", "The slab is bare and stoichiometric. A learned potential (PET-OMat) chose its cut and starting positions, from which r²SCAN relaxed it, with its middle held. A reconstruction may have been missed, and no other thickness was tried."], "values": {"mean_surface_energy_J_per_m2": 1.12, "work_function_eV": [3.84, 3.96], "mean_tensile_surface_stress_averaged_over_directions_N_per_m": 1.6, "outer_atoms_move_out_from_slab_middle_A": [{"La": -0.06, "Al": {"least": -0.09, "greatest": 0.17}}, {"La": -0.1, "Cu": -0.12, "Al": {"least": -0.01, "greatest": 0.15}}]}, "structure": {"cell": {"a": 4.31, "c": 10.951}, "sites": [["La", "1a", 0, 0, 0], ["La", "1b", 0.5, 0.5, 0.4979], ["Cu", "1a", 0, 0, 0.3736], ["Al", "1a", 0, 0, 0.5945], ["Al", "1b", 0.5, 0.5, 0.115], ["Al", "1b", 0.5, 0.5, 0.8816], ["Al", "2c", 0.5, 0, 0.2594], ["Al", "2c", 0.5, 0, 0.7417]], "relaxed_in": "r²SCAN", "starting_structure": "a calculated one from the Materials Project", "slab": {"atoms": 30, "thickness_A": 12.9, "surface_cell": {"a": 4.31, "b": 10.95, "gamma": 90.0}}}, "ground_state": {"method": "r²SCAN", "program": "dft", "energy_above_hull_meV_per_atom": 0, "magnetic_order": "none"}, "run_times": {"this_property": ["The learned potential PET-OMat, first guess at the structure, which DFT may not use (10 atoms): 8 s on 4 vCPUs (AMD EPYC).", "The learned potential PET-OMat, screening and relaxations of candidate slabs, 3 runs (at most 112 atoms): from 28 s (1 face) to 4.1 min (13 faces) on 16 vCPUs (AMD EPYC), summing to 5.3 min.", "r²SCAN relaxation in a fixed cell, 5 runs (cell with vacuum): from 11 s (10 atoms, 81 k-points, 4 steps) to 3.1 min (80 atoms, 12 k-points, 5 steps) on 16 vCPUs, summing to 5.5 min.", "r²SCAN single point, 9 runs: from 8 s (10 atoms, 1,014 k-points) to 2.1 min (80 atoms, 27 k-points, cell with vacuum) on 16 vCPUs, summing to 7.4 min.", "r²SCAN single point (10 atoms, 169 k-points, cell with vacuum): 15 s on 4 vCPUs (AMD EPYC).", "Together these used 4.9 vCPU-hours.", "These runs were for 5 cuts of its faces together."]}}